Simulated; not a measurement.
{"formula": "Cs3PuO4(OH)2·3H2O", "space_group": "C2/c", "property": "magnetic ordering temperature, exchange couplings and magnons", "method": {"name": "r²SCAN+U (U = 1 eV on Pu) fit to collinear orders' energies, with a classical Monte Carlo", "program": "The DFT code and UppASD 6.0.2", "known_error": "Our tests had too few crystals with such spins to give its error."}, "notes": ["These values belong to the calculated collinear order, which may well not be the real one, and another order would have others.", "The couplings are from the energies of collinear orders, with the relaxed crystal held. 14 runs were made, in cells of up to 84 atoms. The k-meshes have 8 to 16 points.", "The remaining notes are on the crystal's structure and ground state.", "With spin–orbit coupling a gap in r²SCAN+U is usually too narrow, so it needn't be nearer the real one than the gap without.", "r²SCAN+U can choose the wrong magnetic order, or give one to a crystal that really has none."], "caution": "Some of these results are doubtful; see the notes after them.", "structure": {"cell": {"a": 12.556, "b": 11.458, "c": 8.012, "beta": 92.01}, "sites": [["Cs", "4e", 0, 0.0643, 0.25], ["Cs", "8f", 0.1986, 0.4093, 0.4529], ["Pu", "4c", 0.25, 0.25, 0], ["O", "4e", 0, 0.5207, 0.25], ["O", "8f", 0.0717, 0.1831, 0.5827], ["O", "8f", 0.0779, 0.3423, -0.0063], ["O", "8f", 0.187, 0.1237, 0.8841], ["O", "8f", 0.2228, 0.1801, 0.2029], ["H", "8f", 0.0139, 0.2418, 0.5641], ["H", "8f", 0.0303, 0.426, 0.8383], ["H", "8f", 0.0593, 0.3843, 0.0932], ["H", "8f", 0.0973, 0.1872, 0.6985]], "relaxed_in": "r²SCAN+U (U = 1 eV on Pu)", "starting_structure": "a measured one from the Crystallography Open Database"}, "values": {"curie_temperature_K": null}, "ground_state": {"method": "r²SCAN+U", "program": "dft", "energy_above_hull_meV_per_atom": 0, "magnetic_order": "ferromagnetic", "kind_of_order_is_decided_in_this_method": false}, "notes_on_the_results": {"notes": ["Because of the f moments of Pu, none of the figures below is given as a value.", "They are fitted to E = −Σ J e·e over pairs of unit vectors, so a positive J favours parallel spins. There are 6 couplings, out to 8.5 Å, which take in those of longer bonds. The fit misses the energies by 0.00 meV per spin, where those energies span 0.02 meV per spin. The spins are Pu 1.0 μB, by the orders' net moments. Spin–orbit coupling is left out, and the functional describes the f moments of Pu badly, so what follows may be far from the truth.", "No coupling reaches 0.01 meV, so its spins are as good as free, and there are no values.", "The remaining notes are on the crystal's structure and ground state.", "The ground state's moments on plutonium are the spins alone, without the orbital moments that spin–orbit coupling brings. The real moments on plutonium, and their order, may be quite different, or they may vanish.", "The magnetic order is undecided, since the lowest states are too close to rank with confidence."]}, "run_times": {"this_property": ["r²SCAN+U single point, 14 runs (spin-polarised): from 33 s (42 atoms, 16 k-points) to 1.9 min (84 atoms, 8 k-points) on 16 vCPUs (AMD EPYC), summing to 19 min."]}}